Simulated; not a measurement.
{"formula": "MoP", "space_group": "P-6m2", "property": "dilute substitutional solute", "of": {"solute": "In"}, "method": {"name": "r²SCAN supercell, relaxed in a fixed cell and corrected for its strain", "program": "dft", "known_error": "In pure non-magnetic metals, plain r²SCAN missed 22 measured heats of solution by 0.13 eV on average and up to 0.5, 32 changes of volume by 0.6 Å³ and up to 3.8, with transition metals' the worst, and 18 bindings with a vacancy by 0.07 eV and up to 0.2, and all three heats at saturation were 0.3 to 0.7 eV too high; no compound was checked."}, "notes": ["One atom of In took the place of one of P or Mo in a supercell of 54 atoms that repeats every 9.5 Å, and the atoms were relaxed in the fixed cell. Each of two unlike sites was calculated."], "caution": "Some of these results are doubtful; see the notes after them.", "structure": {"cell": {"a": 3.235, "c": 3.182}, "sites": [["Mo", "1a", 0, 0, 0], ["P", "1d", "1/3", "2/3", 0.5]], "relaxed_in": "r²SCAN", "starting_structure": "a measured one from the Crystallography Open Database"}, "values": {"replaces": "P", "heat_of_solution_from_its_element_eV": 2.15, "chemical_potential_of_the_replaced_atom_for_that_heat_from_its_element_eV": -1.42, "heat_of_solution_at_saturation_eV": 2.23, "change_of_volume_Å3_per_solute_atom": 9.6, "strongest_binding_with_a_neighbouring_vacancy_eV": 1.43, "that_vacancy_is_of": "Mo"}, "ground_state": {"method": "r²SCAN", "program": "dft", "energy_above_hull_meV_per_atom": 0, "magnetic_order": "none"}, "notes_on_the_results": {"notes": ["Its heat of solution on P is 2.15 eV, counted from tetragonal In (space group I4/mmm). That is for the growth of the host that favours the solute most, with a chemical potential, counted from the element at 0 K, of −1.42 eV for P, in equilibrium with elemental Mo. The heat would be 3.07 eV on Mo, in the growth that favours each. So those differences needn't be site preferences. The In prefers the site of P to that of Mo by 2.09 eV where the host is grown poorest in P, and the site of Mo to that of P by 0.24 eV where it is poorest in Mo. At saturation the heat on P is 2.23 eV, with chemical potentials, counted from the elements at 0 K, of −0.07 eV for In and −1.41 eV for P, in equilibrium with solid MoIn₄ from Alexandria and solid Mo₃P from the Materials Project. That heat depends on how stable solid MoIn₄ really is, for which only a predicted structure was used. The higher the heat at saturation, the less dissolves.", "With the In on P, relaxing moves the nearest atoms: 6 Mo by 0.15 Å outwards. The In stays on the site, and as nearest neighbours has 6 Mo at 2.60 Å. By the cell's stress and the host's bulk modulus, each atom of In would swell the crystal by 9.6 Å³, or 66% of a mean atom's volume. For the fixed cell's strain, 0.06 eV has been taken off its energy there. For a large misfit, larger cells changed the heats by up to 0.2 eV in our three tests, and may change them by more. This state has no moments, and no run started with one on the solute.", "On Mo the In would change the volume by +10.3 Å³, and has 6 P at 2.60 Å.", "Its binding energy with a vacancy of Mo at 2.45 Å is 1.43 eV, so they attract. There the In, which is on P, moves 0.62 Å towards the empty site, which is 25% of the way. With other neighbours it is −0.13 eV for P at 3.23 Å and −0.66 eV for P at 3.18 Å. Each is counted from the solute and the vacancy in cells of their own, with every cell corrected for its strain. A lone vacancy takes 1.75 eV on P and 2.44 eV on Mo, in the growth for which the heat of solution is given. The vacancies' order may differ at other chemical potentials. No other form of a vacancy was sought, such as one in which another element's atom has moved in or two neighbours have bonded, and that can be much cheaper. A vacancy of Mo is rare on its own, as it takes over 0.3 eV more than the cheapest. But at its best place beside the In it's cheaper than any lone vacancy, and no other there is over 0.3 eV cheaper still, so its binding counts.", "No site between the atoms was calculated. Each cell without a vacancy was relaxed again after the In had been pushed 0.3 Å off its place, so that no symmetry could hold it. That gained no more than 0.02 eV. The cells with a vacancy kept their starting symmetry. A lower form may still have been missed. Zero-point motion and the entropy of vibrations are left out."]}, "run_times": {"this_property": ["Choice of a supercell: 3 s on 16 vCPUs (AMD EPYC).", "r²SCAN single point, 3 runs (2 atoms, 18×18×18 k-mesh): 6 to 9 s each on 4 vCPUs (AMD EPYC), summing to 21 s.", "r²SCAN single point, 14 runs: from 36 s (54 atoms, 3×3×3 k-mesh, spin-polarised) to 3.7 min (53 atoms, 6×6×6 k-mesh) on 16 vCPUs (AMD EPYC), summing to 18 min.", "r²SCAN relaxation in a fixed cell, 16 runs (3×3×3 k-mesh): from 22 s (54 atoms, 4 steps) to 3.5 min (54 atoms, 6 steps) on 16 vCPUs, summing to 14 min.", "Together these used 8.8 vCPU-hours.", "Its runs, timed or not, include those on the perfect crystal, but not any shared ones behind its elements' energies and its competing phases."]}}